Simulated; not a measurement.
{"formula": "Sc2CO", "space_group": "Pmmn", "property": "plasma frequency and Fermi velocity", "method": {"name": "r²SCAN", "program": "The DFT code and BoltzTraP2 26.3.1", "known_error": "In our tests on 28 metals, its plasma frequencies missed the measured ones by 13% in the median and were mostly too high, most of all in the magnets Fe and FeSn, at 1.7 and 2.6 times the measured."}, "caution": "Some of these results are doubtful; see the notes after them.", "values": {"plasma_frequency_eV": null, "rms_fermi_velocity_1e5_m_per_s": null, "resistivity_times_mean_free_path_1e-16_ohm_m2": null}, "structure": {"origin_choice": 2, "cell": {"a": 3.237, "b": 4.546, "c": 6.503}, "sites": [["Sc", "2a", 0.25, 0.25, 0.1176], ["Sc", "2a", 0.25, 0.25, 0.6343], ["C", "2b", 0.25, 0.75, 0.1358], ["O", "2b", 0.25, 0.75, 0.6171]], "relaxed_in": "r²SCAN", "starting_structure": "a calculated one from the Alexandria database"}, "ground_state": {"method": "r²SCAN", "program": "dft", "energy_above_hull_meV_per_atom": 24, "magnetic_order": "none"}, "notes_on_the_results": {"notes": ["BoltzTraP2 interpolated the bands from 6465 irreducible k-points. The sums over the Fermi surface are at 300 K, without spin–orbit coupling. The plasma frequency is Drude's, unscreened. All electrons are taken to have one mean free path λ, which isn't calculated. Correlations that make electrons heavier are left out. The figures below failed a check, so they are only a guide, and aren't given as values.", "The plasma frequency is 0.59 eV along a, 0.53 along b and 0.41 along c, with a root mean square of 0.51. The root-mean-square velocity is 2.51 × 10⁵ m/s. On their own k-mesh, these sums have 0.019 states per eV and atom at the Fermi level.", "The resistivity times λ is 394 × 10⁻¹⁶ Ω m² along a, 499 along b and 700 along c, with a harmonic mean of 503.", "With under 0.02 states per eV and atom at the Fermi level the sums are unsure, since the k-meshes may miss or misjudge such small pockets of carriers.", "The remaining notes are on the crystal's structure and ground state.", "The crystal lies 24 meV per atom above another structure of this formula, one from our own calculations in space group I4_1/amd.", "The ground state's bands, in r²SCAN, touch or overlap only slightly, and that functional can close a real gap."]}, "run_times": {"this_property": ["r²SCAN single point with band energies (8 atoms, 490 k-points, bands at 132 k-points): 10 s on 4 vCPUs (AMD EPYC).", "r²SCAN single point with band energies, 10 runs (8 atoms, 490 k-points): from 4 s (bands at 332 k-points) to 18 s (bands at 878 k-points) on 16 vCPUs, summing to 88 s.", "BoltzTraP2, band interpolation and Boltzmann transport, 4 runs (8 atoms, 5 bands): from 3 s (132 irreducible k-points) to 39 s (2,300 irreducible k-points) on 4 vCPUs (AMD EPYC), summing to 55 s.", "BoltzTraP2, band interpolation and Boltzmann transport (8 atoms, 5 bands, 6,465 irreducible k-points): 2.4 min on 32 vCPUs (AMD EPYC).", "Together these used 1.7 vCPU-hours."]}}